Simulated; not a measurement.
{"formula": "CdV2O6", "space_group": "C2/m", "property": "shifts of the vibrations at Γ with pressure", "method": {"name": "harmonic modes at Γ, from force constants by perturbation theory in r²SCAN, in cells with 2% less and more volume, with the shape and atoms relaxed", "program": "The DFT code, with our own scripts for the modes and their slopes", "known_error": "In our tests on 14 insulators without moments, half of 62 measured slopes, all under 10 cm⁻¹ per GPa, were met within 0.4, and nine in ten within 1.1."}, "notes": ["A Grüneisen parameter is −d ln ν/d ln V, and a slope is that times the frequency over the bulk modulus, both at zero pressure and 0 K.", "In our tests, two codes' Grüneisen parameters differed by up to 0.15 for lines above 170 cm⁻¹, and mostly by up to 0.4 for those from 90 to 150, and none under 90 was compared. For a line near 90 cm⁻¹ that pressure softens fast, they were −5.9 and −4.4.", "Polar modes are taken at their transverse frequencies.", "The cell's angles change too, so the axes' changes needn't add up to the volume's.", "The remaining notes are on the crystal's structure and ground state.", "In our tests on thirteen oxides of pentavalent V, the gap in r²SCAN was from 13% narrower than the measured one to 30% wider, and more often wider."], "structure": {"cell": {"a": 9.895, "b": 3.593, "c": 7.074, "beta": 102.87}, "sites": [["Cd", "2a", 0, 0, 0], ["V", "4i", 0.2346, 0, 0.674], ["O", "4i", 0.0844, 0, 0.7325], ["O", "4i", 0.2477, 0, 0.3963], ["O", "4i", 0.3605, 0, 0.8777]], "relaxed_in": "r²SCAN", "starting_structure": "a calculated one from the Materials Project"}, "values": {"highest_mode_slope_cm-1_per_GPa": -7.7, "highest_mode_gruneisen_parameter": -0.16, "least_gruneisen_parameter_of_modes_from_50_cm-1": null, "modes": [{"frequency_cm-1": 102, "symmetry": "Ag", "allowed_in": "Raman", "gruneisen_parameter": null, "slope_cm-1_per_GPa": null, "kinetic_energy_and_motion": "O 66%, V 34%"}, {"frequency_cm-1": 110, "symmetry": "Au", "allowed_in": "infrared", "gruneisen_parameter": 0.3, "slope_cm-1_per_GPa": 1.7, "kinetic_energy_and_motion": "Cd 57%, V 28%"}, {"frequency_cm-1": 127, "symmetry": "Bu", "allowed_in": "infrared", "gruneisen_parameter": -0.5, "slope_cm-1_per_GPa": -3.2, "kinetic_energy_and_motion": "O 56%, Cd 33%"}, {"frequency_cm-1": 141, "symmetry": "Bu", "allowed_in": "infrared", "gruneisen_parameter": 0.1, "slope_cm-1_per_GPa": 0.5, "kinetic_energy_and_motion": "Cd 62%, O 24%"}, {"frequency_cm-1": 165, "symmetry": "Ag", "allowed_in": "Raman", "gruneisen_parameter": 3.2, "slope_cm-1_per_GPa": 25.1, "kinetic_energy_and_motion": "O 95%"}, {"frequency_cm-1": 173, "symmetry": "Bg", "allowed_in": "Raman", "gruneisen_parameter": 0.86, "slope_cm-1_per_GPa": 7.1, "kinetic_energy_and_motion": "V 68%, O 32%"}, {"frequency_cm-1": 226, "symmetry": "Bu", "allowed_in": "infrared", "gruneisen_parameter": 1.56, "slope_cm-1_per_GPa": 16.7, "kinetic_energy_and_motion": "O 62%, Cd 28%"}, {"frequency_cm-1": 252, "symmetry": "Au", "allowed_in": "infrared", "gruneisen_parameter": -0.27, "slope_cm-1_per_GPa": -3.3, "kinetic_energy_and_motion": "O 78%, V 22%"}, {"frequency_cm-1": 255, "symmetry": "Bg", "allowed_in": "Raman", "gruneisen_parameter": -0.66, "slope_cm-1_per_GPa": -7.9, "kinetic_energy_and_motion": "O 72%, V 28%"}, {"frequency_cm-1": 256, "symmetry": "Ag", "allowed_in": "Raman", "gruneisen_parameter": 0.67, "slope_cm-1_per_GPa": 8.1, "kinetic_energy_and_motion": "O 62%, V 38%"}, {"frequency_cm-1": 295, "symmetry": "Bg", "allowed_in": "Raman", "gruneisen_parameter": 0.75, "slope_cm-1_per_GPa": 10.5, "kinetic_energy_and_motion": "O 98%"}, {"frequency_cm-1": 317, "symmetry": "Ag", "allowed_in": "Raman", "gruneisen_parameter": 0.64, "slope_cm-1_per_GPa": 9.6, "kinetic_energy_and_motion": "O 74%, V 26%"}, {"frequency_cm-1": 328, "symmetry": "Au", "allowed_in": "infrared", "gruneisen_parameter": 0.63, "slope_cm-1_per_GPa": 9.9, "kinetic_energy_and_motion": "O 89%"}, {"frequency_cm-1": 350, "symmetry": "Bu", "allowed_in": "infrared", "gruneisen_parameter": 0.4, "slope_cm-1_per_GPa": 6.7, "kinetic_energy_and_motion": "O 93%"}, {"frequency_cm-1": 395, "symmetry": "Bu", "allowed_in": "infrared", "gruneisen_parameter": -0.16, "slope_cm-1_per_GPa": -3.0, "kinetic_energy_and_motion": "O 81%, V 18%"}, {"frequency_cm-1": 431, "symmetry": "Ag", "allowed_in": "Raman", "gruneisen_parameter": 0.15, "slope_cm-1_per_GPa": 3.0, "kinetic_energy_and_motion": "O 56%, V 44%"}, {"frequency_cm-1": 510, "symmetry": "Au", "allowed_in": "infrared", "gruneisen_parameter": 0.11, "slope_cm-1_per_GPa": 2.7, "kinetic_energy_and_motion": "O 88%; stretches V–O"}, {"frequency_cm-1": 548, "symmetry": "Ag", "allowed_in": "Raman", "gruneisen_parameter": 0.1, "slope_cm-1_per_GPa": 2.6, "kinetic_energy_and_motion": "O 100%"}, {"frequency_cm-1": 583, "symmetry": "Bu", "allowed_in": "infrared", "gruneisen_parameter": 0.07, "slope_cm-1_per_GPa": 1.8, "kinetic_energy_and_motion": "O 69%, V 31%"}, {"frequency_cm-1": 752, "symmetry": "Bg", "allowed_in": "Raman", "gruneisen_parameter": 0.22, "slope_cm-1_per_GPa": 7.8, "kinetic_energy_and_motion": "O 98%; stretches V–O"}, {"frequency_cm-1": 819, "symmetry": "Bu", "allowed_in": "infrared", "gruneisen_parameter": 0.16, "slope_cm-1_per_GPa": 6.1, "kinetic_energy_and_motion": "O 77%, V 23%; stretches V–O"}, {"frequency_cm-1": 843, "symmetry": "Ag", "allowed_in": "Raman", "gruneisen_parameter": 0.17, "slope_cm-1_per_GPa": 6.7, "kinetic_energy_and_motion": "O 68%, V 32%; stretches V–O"}, {"frequency_cm-1": 946, "symmetry": "Bu", "allowed_in": "infrared", "gruneisen_parameter": -0.28, "slope_cm-1_per_GPa": -12.6, "kinetic_energy_and_motion": "O 77%, V 23%; stretches V–O"}, {"frequency_cm-1": 984, "symmetry": "Ag", "allowed_in": "Raman", "gruneisen_parameter": -0.16, "slope_cm-1_per_GPa": -7.7, "kinetic_energy_and_motion": "O 80%, V 20%; stretches V–O"}], "bulk_modulus_GPa": 21, "percent_change_of_axes_for_1_percent_of_volume": {"a": 0.67, "b": -0.01, "c": 0.19}}, "ground_state": {"method": "r²SCAN", "program": "dft", "energy_above_hull_meV_per_atom": 0, "magnetic_order": "none"}, "notes_on_the_results": {"notes": ["The line at 102 cm⁻¹ moves too unevenly on the two sides to have a single slope. Squeezing and stretching give Grüneisen parameters of −0.53 and −2.28. Any other figure for such a line is the mean of the two sides', and counts as no value.", "A separate calculation of its harmonic spectrum, by frozen waves, found no imaginary mode at its own wavevectors."]}, "run_times": {"this_property": ["r²SCAN relaxation in a fixed cell, 9 runs (9 atoms, 384 k-points): from 8 s (1 step) to 21 s (6 steps) on 16 vCPUs (AMD EPYC), summing to 2.3 min.", "r²SCAN DFPT Γ-point phonons with their ground state, 3 runs (9 atoms, 120 k-points): 14 to 27 s each on 16 vCPUs, summing to 59 s.", "Together these used 52 vCPU-minutes."]}}